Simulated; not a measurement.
{"formula": "Pd4Pt3Ag", "space_group": "C2/m", "property": "magnetocrystalline anisotropy and orbital moments", "method": {"name": "r²SCAN with spin–orbit coupling, in the projected form, by second variation, summed by tetrahedra, without the spins' canting", "program": "dft", "known_error": "On 20 ferromagnetic metals in our tests, given their measured structures and orders, it had the measured easy direction for 16 and the anisotropy constant within a factor of two for 10, but another order can reverse its sign. r²SCAN has no unique form for spins that can tilt. On 60 random magnets with small cells, in the DFT code but with smearing, older PAW data and coarser k-meshes, the spin–orbit part in its multicollinear form, which we trust less, differed from the projected form's by a median of 21%, and had the other sign for 6."}, "notes": ["The anisotropy field is 2K/M, the magnetic hardness is √(K/μ₀M²), and the bound on the energy product is for a coercivity as large as that field.", "With so heavy an element, second variation can be a third off a self-consistent result.", "The anisotropy is for 0 K, and includes the dipolar energy. We haven't tested the orbital moments against measurements.", "An element's sites are numbered as they come in the structure."], "caution": "The crystal's structure or ground state is in some doubt; see the notes after the results.", "values": {"anisotropy_constant_MJ_per_m3": 3.92, "anisotropy_energy_meV_per_magnetic_atom": 0.43, "easy_axis": "[1 0 0.19]", "hard_axis": "[0.27 0 1]", "direction_is_clear_of_the_k_point_error": true, "anisotropy_field_T": 40, "magnetic_hardness_parameter": 9.04, "bound_on_the_energy_product_kJ_per_m3": 12, "spin_magnetisation_T": 0.25, "orbital_moments_μB": {"spins along [1 0 0.19]": {"Pd1": 0.009, "Pd2": 0.001, "Pt1": 0.141, "Pt2": 0.143, "Ag": -0.002}, "spins along b": {"Pd1": -0.016, "Pd2": -0.017, "Pt1": 0.142, "Pt2": 0.19, "Ag": 0.001}}}, "structure": {"cell": {"a": 8.797, "b": 3.943, "c": 7.914, "beta": 116.74}, "sites": [["Pd", "4i", 0.2462, 0, 0.8742], ["Pd", "4i", 0.2511, 0, 0.3748], ["Pt", "2a", 0, 0, 0], ["Pt", "4i", 0.497, 0, 0.7565], ["Ag", "2c", 0, 0, 0.5]], "relaxed_in": "r²SCAN", "starting_structure": "a calculated one from the Alexandria database"}, "ground_state": {"method": "r²SCAN", "program": "dft", "energy_above_hull_meV_per_atom": 38, "magnetic_order": "ferromagnetic"}, "notes_on_the_results": {"notes": ["Spin–orbit coupling is added to the collinear state by second variation. In r²SCAN the spin moments within atomic spheres are Pd1 0.35, Pd2 0.31, Pt1 0.45, Pt2 0.44 μB. The magnetic atoms are taken to be those of Pd1, Pd2, Pt1 and Pt2.", "The easiest direction is [1 0 0.19]. Spins along b cost 0.43 meV per magnetic atom more, and along [0.27 0 1], the hardest, 0.51. The barrier between the first two is K = 3.92 MJ/m³, to within about 0.53 from the k-points and how they are summed.", "In meV per magnetic atom, the energy along b less that along [1 0 0.19] is made of +0.312 from spin–orbit coupling in second variation with smearing, +0.117 from removing the smearing and +0.000 from the dipolar fields between the atoms (without a sample's shape). Half the change in each element's spin–orbit energy is Pd +0.039, Pt +0.028, Ag −0.008. That splits what two elements cause together equally between them, and would add up to the first part if second order were exact. Here the shares add up to +0.059, which is far from it, so they are at best a rough guide to which element causes the anisotropy.", "Orbital moments are means over a site's atoms, projected on orthogonalised (Löwdin) atomic orbitals, in second variation, and positive where parallel to the atom's spin.", "The dipolar part is summed over the spin density of the run without spin–orbit coupling. It leaves out each atom's field on itself, taking an atom to be all the points that lie nearest to it.", "In its projected form, r²SCAN sees the spin density only along the direction that is being tested, so a tilt of the spins away from that direction has no exchange field. Symmetry lets the spins cant when they lie along some of these directions. The projected form leaves out the energy of that canting, which can exceed the whole anisotropy, and reverse its sign.", "By the DFT code's own check, second variation's spin–orbit part may be off even in sign, through terms of higher order in the coupling or too coarse a k-mesh.", "The finest k-mesh has 10,125 points. The directions' energies are summed on it by tetrahedra, which have no smearing but converge more slowly with the k-mesh. The density, the spin and orbital moments and the elements' shares have a Gaussian smearing of 0.1 eV. The PAW data and the cutoff, of 627 eV, are the defaults of the DFT code.", "The remaining notes are on the crystal's structure and ground state.", "DFT often gives a metal weak moments that the real one lacks, so this one's may not be real.", "The moments vanish in a run with spin–orbit coupling, so the magnetic order that is given may exist only without it."]}, "run_times": {"this_property": ["r²SCAN single point (8 atoms, 375 k-points, spin-polarised): 26 s on 8 vCPUs (Intel Xeon).", "NumPy and SciPy, dipolar sum over the spin density: 3 s on 8 vCPUs (Intel Xeon).", "r²SCAN single point with force-theorem magnetic anisotropy, continued from the converged state, 2 runs (8 atoms, 375 k-points, spin-polarised): 4.8 min (3,000-point k-mesh for the non-self-consistent bands) and 12 min (10,125-point k-mesh for the non-self-consistent bands) on 8 vCPUs (Intel Xeon).", "Together these used 2.3 vCPU-hours."]}}